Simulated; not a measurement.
{"formula": "Cr7C3", "space_group": "Pnma", "property": "relaxed structure and ground state", "method": {"name": "vdW-DF2", "program": "VASP 6.6.1", "in_general": "The crystal is relaxed with density functional theory in VASP, a plane-wave PAW code, using vdW-DF2, a nonlocal van der Waals functional, with spin. DFT starts from a learned potential's guess (PET-MAD or PET-OMat) where that lies near the starting structure, and from the starting structure too where the guess goes far. A few collinear magnetic orders are tried wherever a moment survives, and the relaxation keeps the starting symmetry unless such an order lowers it. All this is at 0 K, for perfectly ordered crystals, without zero-point energy, spin–orbit coupling or a Hubbard U. VASP gives the energies, forces and stresses, and our own optimiser moves the atoms and the cell, with the stress corrected for the finite cutoff."}, "values": {"volume_Å3_per_atom": 9.93, "density_g_per_cm3": 6.69, "formation_energy_eV_per_atom": 0.052, "band_gap_eV": 0.0, "magnetic_order": "none"}, "structure": {"cell": {"a": 4.62, "b": 6.97, "c": 12.338}, "sites": [["Cr", "4c", 0.0606, 0.25, 0.1267], ["Cr", "4c", 0.2196, 0.25, 0.7084], ["Cr", "4c", 0.2344, 0.25, 0.9185], ["Cr", "8d", 0.076, 0.0673, 0.3142], ["Cr", "8d", 0.2445, 0.0664, 0.5282], ["C", "4c", 0.4616, 0.25, 0.0595], ["C", "8d", 0.0209, 0.0356, 0.8374]], "relaxed_in": "vdW-DF2", "starting_structure": "a measured one from the Crystallography Open Database", "before_relaxation": {"space_group": "Pnma", "cell": {"a": 4.526, "b": 7.01, "c": 12.142}, "sites": [["Cr", "4c", 0.057, 0.25, 0.126], ["Cr", "4c", 0.25, 0.25, 0.706], ["Cr", "4c", 0.261, 0.25, 0.916], ["Cr", "8d", 0.056, 0.064, 0.311], ["Cr", "8d", 0.25, 0.065, 0.521], ["C", "4c", 0.459, 0.25, 0.062], ["C", "8d", 0.028, 0.029, 0.842]]}}, "measured": ["Measured at an unlisted temperature: a = 4.526 Å, b = 7.010 Å and c = 12.142 Å (Annales de Chimie (Paris) 5, 461, 1970; COD 1009019). The relaxed volume is 3.1% larger. In the measured cell, the relaxed fractional coordinates put every atom within 0.15 Å of its measured place."], "notes_on_the_results": {"notes": ["Relaxed Cr₇C₃: space group Pnma, 40 atoms in the primitive cell, 9.93 Å³ per atom, 6.69 g/cm³", "Neighbours: Cr1 and Cr4 have 3 C at 2.02 to 2.08 Å and 11 Cr at 2.55 to 2.80 Å. Cr2 has 4 C (2 at 2.12 and 2 at 2.37 Å) and 11 Cr at 2.53 to 2.85 Å. Cr3 has 3 C (1 at 2.03 and 2 at 2.05 Å) and 12 Cr at 2.59 to 2.85 Å. Cr5 has 4 C (2 at 2.10 to 2.13 and 2 at 2.43 to 2.69 Å, the nearest two 147° apart) and 11 Cr at 2.54 to 2.76 Å. C1 has 8 Cr (6 at 2.03 to 2.13 and 2 at 2.43 Å). C2 has 8 Cr (7 at 2.02 to 2.37 and 1 at 2.69 Å).", "Formation energy: 0.052 eV per atom, from antiferromagnetic bcc Cr (space group Im-3m) and graphite (space group P6_3/mmc).", "Magnetism: no moments. No lower state came from starting with parallel or opposed spins.", "Band gap (vdW-DF2): none, so it is a metal. The density of states at the Fermi level, averaged over about 0.1 eV, is 0.85 per eV per atom."]}, "run_times": {"this_calculation": ["The learned potential PET-OMat, first guess at the structure, which DFT may not use (40 atoms): 16 s on 4 vCPUs (AMD EPYC).", "VASP, vdW-DF2 single point, 25 runs: from 10 min (40 atoms, 64 k-points, light settings) to 2.2 h (80 atoms, 32 k-points, spin-polarised, light settings) on 32 vCPUs, summing to 12 h.", "The learned potential PET-OMat, finite-difference Hessian to precondition DFT's relaxation, 3 runs (40 atoms): 10 to 15 s each on 4 vCPUs, summing to 39 s.", "VASP, vdW-DF2 relaxation, 2 runs (40 atoms): 46 min (60 k-points, 6 steps) and 3.3 h (48 k-points, spin-polarised, 10 steps) on 32 vCPUs.", "VASP, vdW-DF2 relaxation, with its SCF unconverged, 2 runs (40 atoms, 48 k-points, spin-polarised): 3.3 to 3.5 h each on 32 vCPUs.", "VASP, check of an input that wasn't run, unfinished: 2 s on 32 vCPUs (AMD EPYC).", "VASP, vdW-DF2 single point with band energies (40 atoms, 126 k-points, bands at 84 k-points): 74 min on 32 vCPUs (AMD EPYC).", "Together these used 780 vCPU-hours."]}}